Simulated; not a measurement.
{"series": "Single impacts of O on a monolayer of MoS₂, along the normal, aimed at point 1 of an evenly scattered sequence", "what_changes": "the impact's energy", "about": "These values are gathered from the members' own records, and the series may have further members that aren't given here. A pair of members is compared in the methods that have both. The methods disagree on it if two put it in opposite orders, each by more than any stated margin, and it's otherwise too close to tell if one is within that margin. Signs are counted likewise. A percentage is null where the mean size is within the margin. Agreement between methods doesn't show that they're right.", "quantities": [{"quantity": "the share of its energy that the projectile takes away, in %", "methods_and_checks": ["Each value is from one trajectory of a neutral atom into a slab at rest, by Born–Oppenheimer dynamics in VASP in the functional that is named. It hasn't been checked against measurements. The periodic cells are small, which can change what leaves and the damage. Such cells were tested against much larger ones with Ar, on a learned potential. Where either cell lost an atom off its top, both lost as many in about 70%. The counts of broken bonds differed by 28% of their mean. Bonds are judged by distance."], "members": [{"member": "5 eV", "note": "In r²SCAN: The O stays, and once relaxed lies 0.6 Å beneath the host's top, bonded to 3 Mo (2.05 to 2.06 Å). Nothing leaves within 292 fs. Once relaxed, atoms of the slab that have moved by over 1 Å: 1 S (it began level with the host's top). The furthest move is 3.61 Å. Bonds between its remaining atoms that are broken: 3 Mo–S. New ones: 1 S–S (1.93 Å).", "r²SCAN": 0.0}, {"member": "25 eV", "note": "In r²SCAN: The O goes right through the slab, and keeps 18.08 eV (72.3% of its energy). Nothing else leaves within 203 fs. No bond is left broken or new. Its own record lists a doubt.", "r²SCAN": 72.3}]}, {"quantity": "the greatest kinetic energy of any of the slab's atoms, in eV", "methods_and_checks": ["Each value is from one trajectory of a neutral atom into a slab at rest, by Born–Oppenheimer dynamics in VASP in the functional that is named. It hasn't been checked against measurements."], "members": [{"member": "5 eV", "r²SCAN": 2.19}, {"member": "25 eV", "note": "Its own record lists a doubt.", "r²SCAN": 1.76}]}, {"quantity": "the potential energy at the step with the greatest force on the projectile, in eV", "methods_and_checks": ["Single points in VASP on structures from one r²SCAN trajectory for each member, counted from the slab at rest and the projectile far away. All the methods share those structures, and what an impact leaves is partly chance, so their agreement doesn't make a jump between members a trend. No such energy has been checked against a measurement."], "members": [{"member": "5 eV", "r²SCAN": 3.2, "r²SCAN+rVV10": 3.09, "PBEsol": 2.16, "RPBE": 3.5, "HSE06": 3.48}, {"member": "25 eV", "note": "Its own record lists a doubt.", "r²SCAN": 4.13, "r²SCAN+rVV10": 3.99, "PBEsol": 3.0, "RPBE": 4.62}], "agreement": {"margin": 0.2, "all methods": {"on_each_member's_sign": {"agree": 2, "disagree": 0}, "on_each_pair's_order": {"agree": 1, "disagree": 0}}, "r²SCAN+rVV10 against r²SCAN": {"on_each_member's_sign": {"agree": 2, "disagree": 0}, "on_each_pair's_order": {"agree": 1, "disagree": 0}, "mean_difference": -0.125, "mean_absolute_difference_as_percent_of_the_mean_size": 3.4, "mean_absolute_difference_in_changes_between_members_as_percent_of_their_mean_size": 3.2}, "PBEsol against r²SCAN": {"on_each_member's_sign": {"agree": 2, "disagree": 0}, "on_each_pair's_order": {"agree": 1, "disagree": 0}, "mean_difference": -1.08, "mean_absolute_difference_as_percent_of_the_mean_size": 29.6, "mean_absolute_difference_in_changes_between_members_as_percent_of_their_mean_size": 9.7}, "RPBE against r²SCAN": {"on_each_member's_sign": {"agree": 2, "disagree": 0}, "on_each_pair's_order": {"agree": 1, "disagree": 0}, "mean_difference": 0.395, "mean_absolute_difference_as_percent_of_the_mean_size": 10.8, "mean_absolute_difference_in_changes_between_members_as_percent_of_their_mean_size": 20.4}}}]}